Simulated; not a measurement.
{"formula": "CuAl2", "space_group": "I4/mcm", "property": "dilute substitutional solute", "of": {"solute": "Fe"}, "method": {"name": "r²SCAN supercell, relaxed in a fixed cell and corrected for its strain", "program": "dft", "known_error": "In pure non-magnetic metals, plain r²SCAN missed 22 measured heats of solution by 0.13 eV on average and up to 0.5, 32 changes of volume by 0.6 Å³ and up to 3.8, with transition metals' the worst, and 18 bindings with a vacancy by 0.07 eV and up to 0.2, and all three heats at saturation were 0.3 to 0.7 eV too high; no compound was checked."}, "notes": ["One atom of Fe took the place of one of Cu or Al in a supercell of 48 atoms that repeats every 9.6 Å, and the atoms were relaxed in the fixed cell. Each of two unlike sites was calculated.", "No site between the atoms was calculated. Each relaxation kept its starting symmetry, so a lower form with less would have been missed. Zero-point motion and the entropy of vibrations are left out.", "The remaining notes are on the crystal's structure and ground state.", "A real form can lie above another if it is made at high pressure or temperature. DFT can also misrank two forms, as r²SCAN puts rutile above anatase, and hcp Co above bcc."], "values": {"replaces": "Cu", "heat_of_solution_from_its_element_eV": -0.12, "chemical_potential_of_the_replaced_atom_for_that_heat_from_its_element_eV": -0.48, "heat_of_solution_at_saturation_eV": 1.01, "change_of_volume_Å3_per_solute_atom": -1.6, "solute_moment_μB": 1.5}, "structure": {"cell": {"a": 5.997, "c": 4.805}, "sites": [["Cu", "4a", 0, 0, 0.25], ["Al", "8h", 0.1594, 0.6594, 0]], "relaxed_in": "r²SCAN", "starting_structure": "a measured one from the Crystallography Open Database"}, "ground_state": {"method": "r²SCAN", "program": "dft", "energy_above_hull_meV_per_atom": 52, "magnetic_order": "none"}, "notes_on_the_results": {"notes": ["Its heat of solution on Cu is −0.12 eV, counted from ferromagnetic bcc Fe (space group Im-3m), so dissolving it gives off heat. That is for the growth of the host that favours the solute most, with a chemical potential, counted from the element at 0 K, of −0.48 eV for Cu, in equilibrium with elemental Al. It would be 0.80 eV on Al, in the growth that favours each. At saturation the heat on Cu is 1.01 eV, with chemical potentials, counted from the elements at 0 K, of −1.13 eV for Fe and −0.48 eV for Cu, in equilibrium with solid Cu₂Al₃ from the Materials Project and solid FeCu₂Al₇ from the Materials Project. The higher that is, the less dissolves. r²SCAN puts the magnetic metal Fe too low in energy beside many of its compounds, so a heat that is counted from it may be some tenths of an eV too high, above all where the solute loses its moment.", "Relaxing moves the nearest atoms: 2 Cu by 0.04 Å outwards on average; 8 Al by 0.06 Å inwards on average. By the cell's stress and the host's bulk modulus, each atom of Fe would shrink the crystal by 1.6 Å³, or 11% of a mean atom's volume. The Fe has a moment of 1.50 μB. A real solute's may fluctuate or be screened, which this calculation can't show, and its size and heat depend on it.", "The remaining notes are on the crystal's structure and ground state.", "The crystal lies 52 meV per atom above another structure of this formula, one from the Materials Project in space group Fm-3m."]}, "run_times": {"this_property": ["Choice of a supercell: 2 s on 16 vCPUs (Intel Xeon).", "r²SCAN single point, 3 runs (6 atoms, 12×12×12 k-mesh): 9 to 13 s each on 4 vCPUs, summing to 32 s.", "r²SCAN single point, 4 runs (48 atoms, spin-polarised): from 43 s (3×3×3 k-mesh) to 3.6 min (6×6×6 k-mesh) on 16 vCPUs (AMD EPYC), summing to 8.1 min.", "r²SCAN relaxation in a fixed cell, 6 runs (48 atoms, 3×3×3 k-mesh): from 15 s (4 steps) to 65 s (spin-polarised, 4 steps) on 16 vCPUs (AMD EPYC), summing to 3.5 min.", "Together these used 3.1 vCPU-hours.", "Its runs, timed or not, include those on the perfect crystal, but not any shared ones behind its elements' energies and its competing phases."]}}